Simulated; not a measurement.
{"formula": "Cd4Te3Se", "space_group": "Pmm2", "property": "electronic permittivity and Born charges", "method": {"name": "HSE06 perturbation theory, with the ions held, on the structure from r²SCAN+rVV10", "program": "dft", "known_error": "In our tests of HSE06 on 19 crystals without moments, the electronic permittivity was typically 2% from the measured one, and at worst 35% too low."}, "notes": ["The structure's stability wasn't tested in HSE06.", "The values leave out spin–orbit coupling.", "The remaining notes are on the crystal's structure and ground state.", "Without spin–orbit coupling, a narrow gap in r²SCAN+rVV10 of a compound of Sb, Te, Hg or Tl can be too wide as well as too narrow.", "With spin–orbit coupling a gap in r²SCAN+rVV10 is usually too narrow, so it needn't be nearer the real one than the gap without."], "caution": "Some of these results are doubtful; see the notes after them.", "structure": {"cell": {"a": 4.538, "b": 9.083, "c": 6.397}, "sites": [["Cd", "1a", 0, 0, 0], ["Cd", "1b", 0, 0.5, 0.0345], ["Cd", "2h", 0.5, 0.2619, 0.4997], ["Te", "1c", 0.5, 0, 0.2599], ["Te", "2g", 0, 0.258, 0.7591], ["Se", "1d", 0.5, 0.5, 0.2576]], "relaxed_in": "r²SCAN+rVV10", "starting_structure": "a calculated one from the Materials Project"}, "values": {"electronic_permittivity": null, "refractive_index": null, "principal_refractive_indices": null, "birefringence": null, "reflectance_below_the_gap": null, "electronic_polarisability_Å3_per_formula_unit": null, "electronic_permittivity_tensor": null, "born_charges_e": null}, "ground_state": {"method": "r²SCAN+rVV10", "program": "dft", "energy_above_hull_meV_per_atom": 8, "magnetic_order": "none"}, "notes_on_the_results": {"notes": ["The numbers that follow are only as calculated, and are too unsure to count as results. The response to a field didn't converge with the k-points of our usual mesh, and no finer one was run.", "Electronic permittivity ε∞, with the ions held: 6.60 along a, 6.60 along b and 6.58 along c, with a mean of 6.59. Well below the gap and above the vibrations, the mean gives a refractive index of 2.568, and the birefringence is 0.004.", "Born charges in e, as means over directions: Cd1 +2.15, Cd2 +2.30, Cd3 +2.22, Te1 −2.14, Te2 −2.13, Se −2.49.", "Where the gap without exact exchange is narrow or closed, as it is here, HSE06's electronic permittivity can be far off.", "The remaining notes are on the crystal's structure and ground state.", "Learned potentials relaxed some other structures of this formula and put them higher, and DFT didn't calculate them, so one may still be lower."]}, "run_times": {"this_property": ["HSE06 single point (8 atoms, 36 k-points): 82 s on 16 vCPUs (Intel Xeon).", "HSE06 DFPT permittivity and Born charges with their ground state (8 atoms, 36 k-points): 23 min on 16 vCPUs (Intel Xeon).", "Together these used 6.5 vCPU-hours."]}}